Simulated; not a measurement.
{"formula": "SrMnF6", "space_group": "Fm-3m", "property": "refractive index and optical absorption", "method": {"name": "r²SCAN+U by independent particles, moved to HSE06's gap, without excitons, local fields, phonons or spin–orbit coupling", "program": "dft", "known_error": "We have no test on magnets, and in our tests on 54 other crystals with direct gaps over 1.2 eV, it missed the refractive index measured below the gap by 3% on average."}, "notes": ["In a magnet one shift for all transitions is crude, and those within an ion's own shell, which colour many such crystals, are missing.", "The onsets share the error of HSE06's gap. In our tests on 44 magnetic insulators of 3d metals, HSE06 missed the measured gap, mostly an edge of absorption, by 0.7 eV on average, and was usually too wide.", "The remaining notes are on the crystal's structure and ground state.", "In our tests on five chlorides and bromides, the gap in r²SCAN with a U was up to 1.5 eV too narrow. We have tested no fluoride, whose gap may be several eV too narrow.", "r²SCAN+U can choose the wrong magnetic order, or give one to a crystal that really has none."], "caution": "The crystal's structure or ground state is in some doubt; see the notes after the results.", "values": {"refractive_index_at_long_wavelengths": 1.45, "electronic_permittivity": 2.1, "refractive_index_at_589_nm": 1.46, "abbe_number": 41, "onset_of_direct_absorption_at_1_per_μm_eV": 6.49, "onset_above_band_gap_eV": 0.68, "onset_of_direct_absorption_at_10_per_μm_eV": 6.61, "direct_absorption_at_589_nm_per_μm": 0, "efficiency_of_an_ideal_solar_cell_0.5_μm_thick_by_direct_absorption_percent": 0.0}, "structure": {"cell": {"a": 8.424}, "sites": [["Sr", "4a", 0, 0, 0], ["Mn", "4b", 0.5, 0.5, 0.5], ["F", "24e", 0.2854, 0, 0]], "relaxed_in": "r²SCAN+U (U = 1.7 eV on Mn)", "starting_structure": "a calculated one from the Alexandria database"}, "ground_state": {"method": "r²SCAN+U", "program": "dft", "energy_above_hull_meV_per_atom": 48, "magnetic_order": "antiferromagnetic", "kind_of_order_is_decided_in_this_method": false}, "notes_on_the_results": {"notes": ["Every transition is moved up by 1.66 eV, which makes the least direct gap 5.81 eV, as in HSE06. That is also its band gap, to within 0.02 eV.", "The transition across r²SCAN+U's least direct gap is forbidden or nearly so: its Kane energy 2|p|²/m is under 0.01 eV. The first transition at that point whose mean Kane energy is 1 eV or more lies 1.44 eV higher.", "Direct absorption that is under 1 per μm, but can still matter in a thick piece, begins at the least direct gap of 5.81 eV.", "The polarisations' onsets lie close together: their spread, from where one reaches 1 per μm to where all do, is 0.03 eV.", "Up to 13 eV, the mean ε₂, smoothed by 0.1 eV, has 6 peaks, of which the lowest in energy and the most prominent are 2.8 at 6.8 eV, 3.5 at 7.3 eV, 5.4 at 8.2 eV and 3.3 at 9.8 eV.", "The remaining notes are on the crystal's structure and ground state.", "The crystal lies 48 meV per atom above another structure of this formula, one built by analogy with a form of SrCrF₆, in space group R-3m.", "The magnetic order is undecided, since the lowest states are too close to rank with confidence.", "The gap depends on the order: in r²SCAN+U and on the same k-points, another state, with a net moment of 3.0 μB per formula unit, has a gap that is 0.18 eV narrower."]}, "run_times": {"this_property": ["HSE06 single point with band energies (16 atoms, 25 k-points, bands at 5 k-points, spin-polarised): 62 s on 16 vCPUs (Intel Xeon).", "r²SCAN+U single point with independent-particle optics (16 atoms, 256 k-points, 146 bands, k·p interpolation between the k-points, spin-polarised): 50 s on 16 vCPUs (Intel Xeon).", "r²SCAN+U single point with independent-particle optics (16 atoms, 256 k-points, 1 k-point for the optics, 52 empty bands, spin-polarised): 50 s on 16 vCPUs (Intel Xeon).", "Together these used 43 vCPU-minutes."]}}